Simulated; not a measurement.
{"formula": "CaMoO4", "space_group": "C2/m", "property": "orbital make-up of the electronic states", "method": {"name": "r²SCAN, with Löwdin's projections of the states", "program": "our DFT code", "known_error": "In our tests on 61 crystals, our DFT code and VASP agreed within 0.05 eV on a centre and 1 point on a share nine times in ten, but another choice of orbitals often changes a share by 10 to 60% of itself, and typically moves a centre by 0.1 eV, or by 0.3 for an early metal's d and 0.7 for a metal's p."}, "notes": ["Our DFT code projects the states on free atoms' orbitals, made orthogonal by Löwdin's method, and our own script averages over energy, so counts and shares are approximate.", "A shell's centre is the mean energy of the middle 80% of its filled states, over all its element's atoms, and its marks are the means around their 10% and 90% points. Its count includes its share of the bonds, so a formally empty shell has one too.", "What a shell has below the lowest energy that is counted, as in the 2s bands of N, O and F, is left out, so its count can be short.", "Energies are from the valence-band top, and states are counted down to −12 eV. A shell may have gaps between its marks, so its centre is a mean and needn't be a level. Weight in a distant band can pull a mark far out, and the centre too.", "The shares of the highest filled and the lowest empty state are means over any states that are degenerate with them. Those within 0.3 eV can differ, since a flatter band nearby can outweigh that state.", "The rest of the states lies in shells that aren't named, such as most elements' outer s, or in no orbital, as between the atoms. Most metals' empty p shells aren't projected on, so their neighbours' counts and shares take in part of that weight.", "The empty d shell of Ca is projected on for the shares, and not for the counts.", "The d shell of Ca is wide enough to take in part of the neighbours' states, so its weight in the filled states can be too high.", "The remaining notes are on the crystal's structure and ground state.", "In a wide-gap oxide of Ti, V, Nb, Ta, Mo or W, the gap in r²SCAN is typically 0 to 15% below the measured edge of absorption, by our tests."], "caution": "The crystal's structure or ground state is in some doubt; see the notes after the results.", "values": {"filled_shells": {"Mo 4d": {"electrons_per_atom": 3.4, "centre_eV": -3.35, "lower_mark_eV": -3.8, "upper_mark_eV": -2.8}, "O 2p": {"electrons_per_atom": 4.9, "centre_eV": -1.66, "lower_mark_eV": -3.6, "upper_mark_eV": -0.3}}, "shares_within_0.3_eV_of_the_valence_band_top_percent": {"O 2p": 98, "Ca 3d": 1, "the rest": 1}, "shares_within_0.3_eV_of_the_conduction_band_bottom_percent": {"Mo 4d": 54, "O 2p": 31, "Ca 3d": 10, "the rest": 6}, "shares_of_the_highest_filled_state_percent": {"O 2p": 99, "the rest": 1}, "shares_of_the_lowest_empty_state_percent": {"Mo 4d": 52, "O 2p": 25, "Ca 3d": 17, "the rest": 6}}, "structure": {"cell": {"a": 10.997, "b": 10.059, "c": 7.465, "beta": 103.58}, "sites": [["Ca", "4g", 0, 0.1879, 0], ["Ca", "4i", 0.2117, 0, 0.3663], ["Mo", "4h", 0, 0.25, 0.5], ["Mo", "4i", 0.2684, 0, 0.9029], ["O", "4i", 0.1453, 0, 0.0316], ["O", "4i", 0.202, 0, 0.6658], ["O", "8j", 0.0445, 0.1551, 0.3218], ["O", "8j", 0.1272, 0.3491, 0.6037], ["O", "8j", 0.1418, 0.3566, 0.0397]], "relaxed_in": "r²SCAN", "starting_structure": "a guess, made by putting other elements into another crystal's structure, and relaxing or resizing it with learned potentials"}, "ground_state": {"method": "r²SCAN", "program": "our DFT code", "energy_above_hull_meV_per_atom": 70, "magnetic_order": "none"}, "notes_on_the_results": {"notes": ["The remaining notes are on the crystal's structure and ground state.", "The crystal lies 70 meV per atom above another structure of this formula, a measured one (COD 1570754) in space group I4_1/a."]}, "run_times": {"this_property": ["Our DFT code, r²SCAN single point with density of states, 2 runs (24 atoms, 4×4×4 k-mesh, 8×8×8 k-mesh for the density of states): 43 to 45 s each on 16 vCPUs (AMD EPYC).", "Of these, the runs added for the analysis of the shells (methods run: r²SCAN) used 11 vCPU-minutes.", "Of these, the runs added for the analysis of the band edges (methods run: r²SCAN) used 12 vCPU-minutes.", "A calculation may also rest on runs that weren't added for it."]}}